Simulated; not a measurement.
{"formula": "Ca2ZnSi", "space_group": "P2_1/m", "property": "relaxed structure and formation energy", "method": {"name": "r²SCAN", "program": "dft", "known_error": "On alloys and other crystals with few anions or none in our tests, it missed measured formation enthalpies by 0.05 eV per atom and volumes by 1.5% on average. Its competing phases and elements may have used any of our builds. Put on one zero, their energies agreed within 0.13 meV per atom in nine of ten, but about one magnetic run in fifty ended in another state."}, "notes": ["A learned potential took the relaxation's first steps, and DFT finished it. No distortion of lower symmetry was looked for, except any that an order of spins or orbitals brings, so the crystal may be unstable against one.", "The hull is built from a list of measured and predicted phases of these elements, in the same method. Most of those were relaxed by a learned potential and then loosely by DFT, which in a few left the potential's cell as it was.", "A label such as Ca1 counts that element's sites, in the structure's order.", "The formation energy is relative to fcc Ca, hcp Zn and diamond Si.", "Our list of phases has no other structure of this formula, so none was compared."], "caution": "Some of these results are doubtful; see the notes after them.", "structure": {"cell": {"a": 6.077, "b": 4.239, "c": 8.151, "beta": 109.82}, "sites": [["Ca", "2e", 0.2032, 0.25, 0.4217], ["Ca", "2e", 0.218, 0.25, 0.933], ["Zn", "2e", 0.619, 0.25, 0.7757], ["Si", "2e", 0.6378, 0.25, 0.2861]], "relaxed_in": "r²SCAN", "before_relaxation": {"source": "a calculated one from the Alexandria database", "space_group": "P2_1/m", "cell": {"a": 6.088, "b": 4.279, "c": 8.136, "beta": 109.73}, "sites": [["Ca", "2e", 0.2013, 0.25, 0.423], ["Ca", "2e", 0.2179, 0.25, 0.9314], ["Zn", "2e", 0.6232, 0.25, 0.7758], ["Si", "2e", 0.6381, 0.25, 0.2862]]}}, "values": {"formation_energy_eV_per_atom": -0.457, "energy_above_hull_meV_per_atom": 27, "cohesive_energy_eV_per_atom": 3.03, "band_gap_eV": 0.0, "states_at_fermi_level_per_eV_per_atom": 0.12, "unenhanced_sommerfeld_coefficient_mJ_per_K2_per_mol_of_atoms": 0.28, "density_g_per_cm3": 2.92, "volume_Å3_per_atom": 24.69, "magnetic_order": "none", "dimensions_of_bonding": 3, "is_polar": false, "nearest_neighbours_Å": {"Zn–Si": 2.58, "Ca–Zn": 3.07, "Ca–Si": 3.08}, "neighbours": {"Ca1": "3 Zn (2 at 3.07 and 1 at 3.13 Å), 4 Si (2 at 3.09, 1 at 3.19 and 1 at 3.23 Å) and 4 Ca at 3.79 Å", "Ca2": "3 Si (2 at 3.08 and 1 at 3.13 Å), 4 Zn (2 at 3.08, 1 at 3.11 and 1 at 3.42 Å) and 6 Ca (2 at 3.79, 2 at 3.83 and 2 at 3.86 Å)", "Zn": "2 Si at 2.58 Å (111° apart) and 7 Ca at 3.07 to 3.42 Å", "Si": "2 Zn at 2.58 Å (111° apart) and 7 Ca at 3.08 to 3.23 Å"}, "lowest_mixture_of_other_formulas": [{"formula": "Ca2Si", "space_group": "Pnma", "share_of_atoms": 0.5, "formation_energy_eV_per_atom": -0.544, "structure_is_from": "the Materials Project"}, {"formula": "CaZn2", "space_group": "Imma", "share_of_atoms": 0.25, "formation_energy_eV_per_atom": -0.318, "structure_is_from": "the Materials Project"}, {"formula": "CaZnSi", "space_group": "P6_3/mmc", "share_of_atoms": 0.25, "formation_energy_eV_per_atom": -0.53, "structure_is_from": "the Materials Project"}], "energy_above_that_mixture_meV_per_atom": 27}, "notes_on_the_results": {"notes": ["The states at the Fermi level are averaged over about 0.1 eV. Its bands overlap so little that this average may be what gives it most of them, so they and the Sommerfeld coefficient are only rough.", "The relaxed crystal is itself among the listed phases, one from Alexandria.", "No moments survive from a start with parallel spins.", "It has no gap, as the valence and conduction bands overlap, by at least 0.18 eV.", "Its bands, in r²SCAN, touch or overlap only slightly, and that functional can close a real gap."]}, "run_times": {"relaxation_and_ground_state": ["The learned potential PET-MAD, first guess at the structure, which DFT may not use (8 atoms): 11 s on 4 vCPUs (Intel Xeon).", "r²SCAN single point, 3 runs (8 atoms): from 11 s (168 k-points, light settings) to 17 s (168 k-points, spin-polarised, light settings) on 4 vCPUs (AMD EPYC), summing to 42 s.", "r²SCAN single point (8 atoms, 480 k-points): 8 s on 16 vCPUs (AMD EPYC).", "r²SCAN relaxation (8 atoms, 200 k-points, 6 steps): 13 s on 16 vCPUs (AMD EPYC).", "r²SCAN single point with band energies, 2 runs (8 atoms, 240 k-points): 12 s (bands at 324 k-points) and 22 s (bands at 1,072 k-points) on 16 vCPUs (AMD EPYC).", "r²SCAN single point with band energies (8 atoms, 240 k-points, bands at 40 k-points): 18 s on 4 vCPUs (AMD EPYC).", "Together these used 19 vCPU-minutes."]}}